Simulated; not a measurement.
{"formula": "Mg2CdZnSe4", "space_group": "I-42m", "property": "point defect", "of": {"defect": "N on Se's site"}, "method": {"name": "r²SCAN+rVV10 supercell at one k-point, searched from several starting structures in PBEsol, corrected for its size, and set against HSE06's band edges", "program": "VASP 6.6.1, with our DFT code for the band edges and the permittivity, and pydefect 0.10.1 for the correction", "known_error": "Twenty-four acceptors' levels were 0.26 eV from measured ones on average, and mostly too deep, and localised holes were up to 0.8 eV too deep; formation energies were 0.5 eV off for Schottky and Frenkel pairs, nearly all in halides, and a like calculation of neutral oxygen vacancies was 0.8 eV off."}, "notes": ["Charges from +3 to −1 were calculated, in a supercell of 48 atoms whose images lie 11.0 Å apart. There, at one mean-value k-point, away from Γ, VASP relaxed 17 defect structures with PBEsol, and then, with r²SCAN+rVV10, the best at each charge that the defect held. A relaxation stops, often at its first step in the second functional, once it is predicted to gain under 4 meV more in the first or 8 meV in the second, and that gain is counted. One that runs out of steps may have up to 50 meV left. The size correction (after Kumagai and Oba) uses a static permittivity of 7.9 to 8.1 by axis.", "N₂ is taken as no richer than at 1000 K and 1 bar, and all else is at 0 K.", "The remaining notes are on the crystal's structure and ground state.", "The gap in r²SCAN+rVV10 is typically 20 to 30% too narrow, by our tests."], "caution": "Some of these results are doubtful; see the notes after them.", "values": {"host_band_gap_eV": 2.71, "stable_charges": [1, 0, -1], "transition_levels": [{"charges": "+1/0", "above_valence_band_eV": null, "below_conduction_band_eV": null}, {"charges": "0/-1", "above_valence_band_eV": 0.54, "below_conduction_band_eV": 2.17}], "formation_energy_with_fermi_level_at_valence_band_top_eV": {"+2": 2.88, "+1": 2.77, "0": 3.04, "-1": 3.58}, "formation_energy_with_fermi_level_in_mid_gap_eV": 2.22, "growth_for_these_energies": {"favours_the_defect": "most", "chemical_potentials_from_elements_at_0_K_eV": {"N": -1.03, "Se": -1.45}, "in_equilibrium_with": ["the phases into which the crystal would decompose, in its place", "elemental Cd", "N₂ gas at 1000 K and 1 bar", "solid CdSe from the Materials Project"]}, "unpaired_electrons": {"+1": 0, "0": 1, "-1": 0}}, "structure": {"cell": {"a": 5.918, "c": 11.706}, "sites": [["Mg", "4d", 0, 0.5, 0.25], ["Cd", "2a", 0, 0, 0], ["Zn", "2b", 0, 0, 0.5], ["Se", "8i", 0.2359, 0.2359, 0.3755]], "relaxed_in": "r²SCAN+rVV10", "starting_structure": "a calculated one from the Alexandria database"}, "ground_state": {"method": "r²SCAN+rVV10", "program": "our DFT code", "energy_above_hull_meV_per_atom": 20, "magnetic_order": "none"}, "notes_on_the_results": {"notes": ["Aligned by the mean electrostatic potential, HSE06's valence-band top lies 0.32 eV below r²SCAN+rVV10's, and its conduction-band bottom 0.17 eV above r²SCAN+rVV10's, whose gap is 2.23 eV with the supercell's settings. Unless it is said below, a deep level stays put while those edges move, so its depth changes by that edge's shift.", "The level (+1/0) isn't settled, since if the localised hole comes out too deep, it comes out too near the valence band. The crossing (+1/−1) doesn't depend on that, and lies 0.41 eV above the valence-band top. At the level (0/−1) the hole is localised on a single N (one with 1 Cd, 2 Mg and 1 Zn neighbours), though it is at the point of spreading. Its energy is taken from the orbital that it empties, in the distorted cell with that orbital filled, since r²SCAN would spread it out, and moves with the valence-band top from r²SCAN to HSE06. In our tests holes that spread this far over their neighbours came out 0.2 to 0.3 eV too deep in a cell of the usual size.", "At a charge of −1, it has 1 Zn at 1.95 Å, 2 Mg at 2.02 Å and 1 Cd at 2.21 Å, where Se had 1 Zn at 2.45 Å, 2 Mg at 2.56 Å and 1 Cd at 2.65 Å. At a charge of +1, it has 1 Zn at 2.00 Å, 1 Se at 2.00 Å and 2 Mg at 2.08 Å, where Se had 1 Zn at 2.45 Å, 2 Mg at 2.56 Å and 1 Cd at 2.65 Å (of which 1 Cd is now 4.38 Å away), and lies 1.1 Å off the site, and one Se atom has moved 1.0 Å towards the defect's site. At a charge of 0 the defect has the localised hole. 34% of its orbital is on one N, with 16% in all on two Se nearby. The N's bond to Zn, of 1.95 Å, hardly changes, its 2 bonds to Mg, of 2.02 Å, lengthen by between 0.06 and 0.14 Å, and its bond to Cd, of 2.21 Å, lengthens by 0.02 Å.", "These energies put the crystal 20 meV per atom above its competing phases of other formulas, which is within the functional's error, so it is taken as level with them, which narrows the chemical potentials' range or fixes them.", "The following capture's numbers are only for information, and aren't settled, since the carrier is loosely trapped, and in GaN such a one's emission came out 0.8 eV too low. At a charge of 0 the defect can capture an electron from the conduction-band bottom, which frees 2.18 eV. The atoms then move, by 1.7 amu^½ Å in mass-weighted distance, and give 0.27 eV to phonons, so the emission peaks at 1.91 eV. Of that relaxation, 0.12 eV is the correction for the cell's size, mostly for the ions' polarisation beyond it. The motion and its forces are only those within the cell. By the forces that set off that motion, the phonons' mean energy is 42 meV, and so the Huang–Rhys factor is 6.3. That makes the band 0.25 eV wide at half its height in the cold, and 0.31 eV at 300 K. The two states' parabolas cross 3.4 eV up, which is the classical barrier to capture without light. Any error in HSE06's gap passes into these energies.", "These numbers aren't settled, and are only for information. Counted from the valence-band top, the runs put the level (+1/0) at 0.28 eV.", "The charge 0 is stable by only 0.13 eV, which is within this method's error, so it may not be stable at all. Only the nearest neighbours are listed, so longer bonds may be left out. HSE06 often makes so wide a gap too narrow, by a few tenths of an eV or, in the widest, by over 2 eV, so levels may lie further from one edge or both than is given, and one just inside the true gap may be missed. The edges' error also passes into the formation energies of charged states, and of those with a shallow or localised carrier."]}, "run_times": {"this_property": ["Our DFT code, r²SCAN single point, 2 runs (8 atoms): 6 s (75 k-points) and 11 s (200 k-points) on 4 vCPUs.", "Our DFT code, r²SCAN single point with band energies, 3 runs (8 atoms): from 5 s (75 k-points, bands at 3 k-points) to 17 s (75 k-points, bands at 49 k-points) on 4 vCPUs, summing to 30 s.", "Our DFT code, HSE06 single point (8 atoms, 75 k-points): 55 s on 16 vCPUs (AMD EPYC).", "Our DFT code, r²SCAN DFPT Γ-point phonons, permittivity and Born charges with their ground state (8 atoms, 75 k-points, further k-points of its own for the field's response): 23 s on 16 vCPUs (AMD EPYC).", "pydefect, finite-size charge corrections, 27 runs: 2 to 4 s each on 4 vCPUs, summing to 74 s.", "Its runs, timed or not, include those on the perfect crystal, and any on an element, but not those behind its hull of competing phases."]}}